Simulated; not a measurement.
{"formula": "La4Ir2Se", "space_group": "R-3m", "property": "plasma frequency and Fermi velocity", "method": {"name": "r²SCAN+rVV10", "program": "The DFT code and BoltzTraP2 26.3.1", "known_error": "In our tests on 28 metals, its plasma frequencies missed the measured ones by 13% in the median and were mostly too high, most of all in the magnets Fe and FeSn, at 1.7 and 2.6 times the measured."}, "notes": ["BoltzTraP2 interpolated the bands from 1909 irreducible k-points. The sums over the Fermi surface are at 300 K, without spin–orbit coupling. The plasma frequency is Drude's, unscreened. All electrons are taken to have one mean free path λ, which isn't calculated. Correlations that make electrons heavier are left out."], "structure": {"cell": {"a": 4.21, "c": 40.967}, "sites": [["La", "6c", 0, 0, 0.1246], ["La", "6c", 0, 0, 0.2846], ["Ir", "6c", 0, 0, 0.4228], ["Se", "3a", 0, 0, 0]], "relaxed_in": "r²SCAN+rVV10", "starting_structure": "a calculated one from the Alexandria database"}, "values": {"plasma_frequency_eV": 1.19, "rms_fermi_velocity_1e5_m_per_s": 2.15, "resistivity_times_mean_free_path_1e-16_ohm_m2": 83.2, "lowest_plasma_frequency_eV": 0.89, "highest_plasma_frequency_eV": 1.31, "resistivity_times_mean_free_path_along_best_axis_1e-16_ohm_m2": 69.7, "resistivity_times_mean_free_path_along_worst_axis_1e-16_ohm_m2": 136}, "ground_state": {"method": "r²SCAN+rVV10", "program": "dft", "energy_above_hull_meV_per_atom": 27, "magnetic_order": "none"}, "notes_on_the_results": {"notes": ["The plasma frequency is 1.31 eV in the ab plane and 0.89 along c, with a root mean square of 1.19. On their own k-mesh, these sums have 0.35 states per eV and atom at the Fermi level.", "The resistivity times λ is 69.7 × 10⁻¹⁶ Ω m² in the ab plane and 136 along c, with a harmonic mean of 83.2."]}, "run_times": {"this_property": ["r²SCAN+rVV10 single point with band energies (7 atoms, 256 k-points, bands at 49 k-points): 19 s on 4 vCPUs (AMD EPYC).", "r²SCAN+rVV10 single point with band energies, 8 runs (7 atoms, 256 k-points): from 10 s (bands at 111 k-points) to 40 s (bands at 1,909 k-points) on 16 vCPUs (AMD EPYC), summing to 2.9 min.", "BoltzTraP2, band interpolation and Boltzmann transport, 5 runs (7 atoms, 4 bands): from 3 s (49 irreducible k-points) to 22 s (1,909 irreducible k-points) on 4 vCPUs (AMD EPYC), summing to 36 s.", "Together these used 51 vCPU-minutes."]}}